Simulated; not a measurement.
{"formula": "GdYV2O8", "space_group": "I-4m2", "property": "magnetocrystalline anisotropy and orbital moments", "method": {"name": "r²SCAN with spin–orbit coupling, in the projected form, by second variation, and then self-consistently", "program": "dft", "known_error": "On insulators of Gd and Eu in our tests, the results that passed our checks missed the measured anisotropy by up to 0.4 meV for each such atom. r²SCAN has no unique form for spins that can tilt. On 60 random magnets with small cells, in the DFT code but with older PAW data and coarser k-meshes, the spin–orbit part in its multicollinear form, which we trust less, differed from the projected form's by a median of 21%, and had the other sign for 6."}, "notes": ["These values belong to the calculated collinear order, which may well not be the real one, and another order would have others.", "A half-filled f shell has next to no orbital moment, so its own anisotropy is small. In our tests on gadolinium and on compounds of it and of europium, the results that passed our checks missed the measured anisotropy by up to 0.4 meV for each such atom in insulators, in r²SCAN, and by up to 1.8 in metals, in PBEsol.", "The anisotropy is for 0 K, and includes the dipolar energy. We haven't tested the orbital moments against measurements.", "The remaining notes are on the crystal's structure and ground state.", "In a wide-gap oxide of Ti, V, Nb, Ta, Mo or W, the gap in r²SCAN is typically 0 to 15% below the measured edge of absorption, by our tests.", "r²SCAN can choose the wrong magnetic order, or give one to a crystal that really has none."], "caution": "Some of these results are doubtful; see the notes after them.", "structure": {"cell": {"a": 7.173, "c": 6.311}, "sites": [["Gd", "2a", 0, 0, 0], ["Y", "2c", 0, 0.5, 0.25], ["V", "2b", 0, 0, 0.5], ["V", "2d", 0, 0.5, 0.75], ["O", "8i", 0.1843, 0, 0.6713], ["O", "8i", 0.318, 0, 0.0759]], "relaxed_in": "r²SCAN", "starting_structure": "a calculated one from the Materials Project"}, "values": {"anisotropy_constant_MJ_per_m3": 0.093, "anisotropy_energy_meV_per_magnetic_atom": 0.094, "easy_axis": "c", "direction_is_clear_of_the_known_error": false, "spin_magnetisation_T": 0.5, "orbital_moments_μB": {"spins along c": {"Gd": 0.014}, "spins along a": {"Gd": 0.014}}}, "ground_state": {"method": "r²SCAN", "program": "dft", "energy_above_hull_meV_per_atom": 1, "magnetic_order": "ferromagnetic", "kind_of_order_is_decided_in_this_method": false}, "notes_on_the_results": {"notes": ["Spin–orbit coupling is added to the collinear state by second variation, and then self-consistently. In r²SCAN the spin moments within atomic spheres are Gd 6.87 μB. Without spin–orbit coupling, and on a rough k-mesh, the gap is about 3.3 eV. With the coupling, the narrowest in the self-consistent runs is 3.32 eV.", "The easy axis comes out as c. Spins at right angles to it, along a, cost 0.094 meV per magnetic atom more, so K = 0.093 MJ/m³. K is less than semilocal functionals can miss by for half-filled f shells, so which direction is easier isn't settled.", "In meV per magnetic atom, the energy along a less that along c is made of +0.096 from spin–orbit coupling in second variation, −0.003 from making it self-consistent and +0.000 from the dipolar fields between the atoms (without a sample's shape). Half the change in each element's spin–orbit energy is Gd +0.086, Y +0.001, V +0.003, O −0.002. That splits what two elements cause together equally between them, and would add up to the first part if second order were exact.", "Orbital moments are means over a site's atoms, projected on orthogonalised (Löwdin) atomic orbitals, in second variation, and positive where parallel to the atom's spin.", "The anisotropy field 2|K|/M would be 0.46 T and the hardness 0.68, but no field, magnetic hardness or energy product is given as a value, since K's sign isn't settled.", "The dipolar part is summed over the spin density of the run without spin–orbit coupling. It leaves out each atom's field on itself, taking an atom to be all the points that lie nearest to it. With touching spheres as the atoms, it would be +0.002 meV per magnetic atom, in place of +0.000.", "In its projected form, r²SCAN sees the spin density only along the direction that is being tested, so a tilt of the spins away from that direction has no exchange field.", "The finest k-mesh has 512 points, with a smearing of 0.05 eV. The directions are compared by their free energies at that smearing. The PAW data and the cutoff, of 594 eV, are the defaults of the DFT code.", "The remaining notes are on the crystal's structure and ground state.", "The magnetic order is undecided, since the lowest states are too close to rank with confidence."]}, "run_times": {"this_property": ["r²SCAN single point (12 atoms, 4×4×4 k-mesh, spin-polarised): 10 s on 8 vCPUs (Intel Xeon).", "NumPy and SciPy, dipolar sum over the spin density: 5 s on 8 vCPUs (Intel Xeon).", "r²SCAN single point with force-theorem magnetic anisotropy, continued from the converged state (12 atoms, 4×4×4 k-mesh, 8×8×8 k-mesh for the non-self-consistent bands, spin-polarised): 59 s on 8 vCPUs (Intel Xeon).", "r²SCAN+SOC single point, 2 runs (12 atoms, 8×8×8 k-mesh, non-collinear): 88 s to 3.0 min each on 8 vCPUs (Intel Xeon).", "Together these used 46 vCPU-minutes."]}}